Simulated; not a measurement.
{"formula": "SrP2S6", "space_group": "C2/c", "property": "lattice thermal conductivity", "of": {"temperature_K": 300}, "method": {"name": "the phonons' Boltzmann equation by relaxation times, with three-phonon and isotope scattering, and wave-like tunnelling between branches, on forces from r²SCAN+rVV10", "program": "The DFT code and phono3py 4.13, with our own scripts for the force constants", "known_error": "In our tests near 300 K, some in PBEsol, crystals that were too anharmonic for this method or had imaginary modes came out at 0.3 to 4 times the measured value."}, "notes": ["The crystal is taken as perfectly ordered, and any mixing of its elements on one kind of site, as in a solid solution, would usually lower the conductivity, and greatly if their masses differ widely.", "An element's sites are numbered in the order in which the structure lists them.", "Wavevectors q are in the reciprocal axes of the conventional cell.", "The remaining notes are on the crystal's structure and ground state.", "The gap in r²SCAN+rVV10 is typically 20 to 30% too narrow, by our tests."], "caution": "Some of these results are doubtful; see the notes after them.", "values": {"conductivity_W_per_m_K": null}, "structure": {"cell": {"a": 12.038, "b": 13.011, "c": 5.684, "beta": 98.77}, "sites": [["Sr", "4e", 0, 0.1294, 0.25], ["P", "8f", 0.2073, 0.4231, 0.2268], ["S", "8f", 0.1234, 0.0848, 0.7458], ["S", "8f", 0.1276, 0.3043, 0.0727], ["S", "8f", 0.1492, 0.4353, 0.5586]], "relaxed_in": "r²SCAN+rVV10", "starting_structure": "a calculated one from the Alexandria database"}, "ground_state": {"method": "r²SCAN+rVV10", "program": "dft", "energy_above_hull_meV_per_atom": 95, "magnetic_order": "none"}, "notes_on_the_results": {"notes": ["The conductivity isn't settled, since the fitted force constants give imaginary phonons, among them a long sound wave of 8i cm⁻¹ at q = (0, 0, 1/9) (in the Brillouin zone of C2/c), moving the atoms mostly along b, with 51% of its kinetic energy on S (18% on S2 and 17% on S1), 32% on Sr and 16% on P, which may be the fit's error or a real instability.", "With the imaginary modes simply left out, phono3py gives 0.82 W/(m K) at 300 K, as a mean over directions, with principal values from 0.55 to 1.4. That is by relaxation times and tunnelling, and without four-phonon scattering. It may be far off, and counts as no value. In our test in DFT, five real crystals with modes of up to 110i cm⁻¹ came out at 0.3 to 1.9 times their measured conductivities.", "A separate calculation of its harmonic spectrum, by frozen waves, found no imaginary mode at its own wavevectors."]}, "run_times": {"this_property": ["Drawing of randomly displaced supercells: 1 s on 4 vCPUs (AMD EPYC).", "r²SCAN+rVV10 single point, 82 runs: from 9 s (72 atoms, 3 k-points) to 30 s (90 atoms, 6 k-points) on 16 vCPUs, summing to 20 min.", "r²SCAN DFPT permittivity and Born charges with their ground state (18 atoms, 36 k-points, further k-points of its own for the field's response): 15 s on 16 vCPUs (AMD EPYC).", "phono3py, harmonic phonons, after a fit of force constants to given forces (18 atoms, 450 q-points): 2.1 min on 16 vCPUs (AMD EPYC).", "phono3py, phonon Boltzmann transport by relaxation times with three-phonon scattering, after a fit of force constants to given forces (18 atoms, 450 q-points): 5.4 min on 16 vCPUs (AMD EPYC).", "Together these used 7.5 vCPU-hours."]}}